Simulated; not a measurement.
{"material": "amorphous Ta₈₃Hf₁₁Ti₆ oxide", "nominal_atomic_percent": {"Hf": 3.22, "O": 70.72, "Ta": 24.3, "Ti": 1.76}, "how_its_cells_were_made": "The learned potential PET-MAD-S 1.6 cooled 6 melts of about 99 atoms (starting temperature 4300 to 4400 K) at 94 to 98 K/ps, with its pressure corrected to DFT's, to 45% of their starting temperature, and then to 300 K in a few ps. VASP, in r²SCAN+rVV10 without spin, then relaxed each glass's atoms and volume at 0 K. Springs kept the hot anions from pairing. So fast a quench leaves more disorder than a real glass has, and the composition may really crystallise or unmix.", "cells": 6, "density": {"method": "The volume that VASP's r²SCAN+rVV10 gave after the learned potential's quench.", "known_error": "It was 4% from the measured density (root mean square) in 45 oxide glasses and dense films.", "g_per_cm3": 7.46}, "thermal_conductivity": {"method": "Calculated by the harmonic theory of Allen and Feldman, in r²SCAN+rVV10 without spin, by our plane-wave PAW DFT code. That relaxed each cell's atoms again at its volume, to 0.003 eV/Å, and found its force constants by perturbation theory, at 500 eV and Γ. They were interpolated to 4×4×4 wavevectors, with the long-ranged forces of the Born charges. A mode's diffusivity sums its couplings to the others by the heat flux, and we gave that sum's delta function a Gaussian's standard deviation of 1.1 to 1.2 meV, which is four spacings of the lower half of the modes. The modes have Bose–Einstein statistics, and the structure is frozen at every temperature. Anharmonicity, the long free paths of sound waves, any electrons' heat and a film's interfaces are left out.", "known_error": "It usually reads low, and it failed its check on films. For about 55 bulk oxide glasses at room temperature, it gave a median 0.8 of the measured value, and 0.65 to 1.1 for eight in ten. About a quarter of those were measured as diffusivities, which we multiplied by our own heat capacities. For 19 oxide and nitride films the median was 0.8 too, but that range was 0.5 to 1.6, and it predicted the changes between one laboratory's films no better than assuming none. In–Zn and In–Ga–Zn oxides read 0.45 to 0.75, and no oxide of Hf or Zr could be checked. Other temperatures are nearly unchecked, and the cold values can be much lower still, as Si₃N₄'s was at 100 K.", "numerical_tests": "In tests on three to fourteen oxide cells each, other k-points, a higher cutoff or HSE06 moved the value at 300 K by under 2%. Twice the atoms moved Al₂O₃'s by 2%, and SiO₂'s by −1 ± 8%. VASP's force constants, with our own sum, agreed within 3% in two cells.", "cautions": ["Some of these results are doubtful; see the notes after them."], "at_300_k_w_per_m_k": 0.676, "its_standard_error_over_the_cells": 0.02, "by_cell_at_300_k_w_per_m_k": {"1": 0.646, "2": 0.728, "3": 0.63, "4": 0.688, "5": 0.719, "6": 0.642}, "thermal_diffusivity_at_300_k_mm2_per_s": 0.304, "by_temperature_w_per_m_k": {"100 K": 0.354, "150 K": 0.475, "200 K": 0.563, "250 K": 0.627, "300 K": 0.676, "400 K": 0.739, "500 K": 0.776, "600 K": 0.799}, "notes_on_the_results": {"cautions": ["In cell 4, some interpolated modes away from Γ are imaginary, and are left out."]}}, "minimum_thermal_conductivity": {"method": "Cahill and Pohl's formula, for comparison, with the speeds of sound from Voigt's averages of VASP's r²SCAN+rVV10 elastic constants. For those a learned potential proposed how the ions follow a strain.", "known_error": "For about 75 oxides and nitrides, the value at 300 K was a median 1.0 times the measured one, and 0.7 to 1.6 for eight in ten. Such cells' Young's moduli average about a fifth under the measured ones, so the speeds are probably a tenth low.", "longitudinal_and_transverse_speeds_km_per_s": [4.1, 2.27], "at_300_k_w_per_m_k": 0.78, "at_high_temperature_w_per_m_k": 0.84}, "thermodynamics": {"method": "Our harmonic sums over the same r²SCAN+rVV10 modes of our DFT code, at constant volume.", "known_error": "They weren't checked against measurements. They leave out anharmonicity, expansion, the glass transition and the configurational entropy.", "heat_capacity_j_per_g_k": {"100 K": 0.129, "150 K": 0.189, "200 K": 0.236, "250 K": 0.271, "300 K": 0.298, "400 K": 0.333, "500 K": 0.355, "600 K": 0.368}, "vibrational_entropy_at_300_k_j_per_k_and_mole_of_atoms": 20.3, "zero_point_energy_mev_per_atom": 71.7}, "vibrations": {"method": "Our sums over the same harmonic r²SCAN+rVV10 modes and Allen–Feldman diffusivities of our DFT code, with the cells pooled. A participation ratio is 1 where all atoms share a mode's energy equally.", "known_error": "They weren't checked against measurements. In four cells of various glasses, VASP's wavenumbers agreed within about 5 cm⁻¹ (root mean square). So small a cell describes the lowest band poorly, and overstates a localised mode's participation ratio.", "columns": ["per cent of the modes", "their mean diffusivity in mm²/s", "per cent of the conductivity at 300 K", "their mean participation ratio at Γ", "per cent of the infrared intensity at Γ, by the Born charges of every cell"], "by_wavenumber_per_cm": {"0 to 100": [11.0, 0.499, 24.3, 0.25, 0.7], "100 to 200": [17.8, 0.328, 25.0, 0.35, 4.4], "200 to 300": [16.0, 0.278, 17.6, 0.38, 12.3], "300 to 400": [13.8, 0.272, 13.4, 0.35, 13.6], "400 to 500": [12.0, 0.206, 7.6, 0.27, 12.7], "500 to 600": [7.3, 0.186, 3.6, 0.19, 15.7], "600 to 700": [8.6, 0.231, 4.2, 0.22, 25.3], "700 to 800": [4.5, 0.226, 1.8, 0.19, 9.7], "800 to 900": [4.5, 0.317, 1.9, 0.22, 3.7], "900 to 1000": [3.9, 0.191, 0.8, 0.14, 1.9], "1000 to 1100": [0.4, 0.045, 0.0, 0.1, 0.1]}}, "dielectric_response": {"method": "Perturbation theory in r²SCAN+rVV10 by our DFT code, on a shifted 2×2×2 mesh, with the ions' part from the harmonic modes at Γ. One soft mode can dominate that part in a cell, so these are medians over every cell.", "known_error": "These weren't themselves checked against measurements. In 356 oxide cells both constants were a median 2% above those of a method in VASP, whose static constant erred by about 25% against measured oxides. That one was 1.6 to 1.8 times too high for five of nine films with much La or Zr, and only 0.4 to 0.6 of the four highest measured constants, those of Nb₂O₅, SrTa₂O₆, LaLuO₃ and a bismuth borate.", "electronic_dielectric_constant": 4.27, "static_dielectric_constant": 19.3, "mean_born_charges_e": {"Hf": 5.44, "O": -2.48, "Ta": 6.14, "Ti": 4.85}}, "run_times": ["r²SCAN+rVV10 relaxation, perturbation theory with a field and Allen–Feldman sums in our DFT code, 6 runs (99 atoms): 581 to 722 s each on 16 vCPUs (AMD EPYC)."]}